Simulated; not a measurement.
{"formula": "Ba(OH)Br", "space_group": "Pnma", "property": "point defect", "of": {"defect": "N on O's site"}, "method": {"name": "r²SCAN supercell at one k-point, searched from several starting structures in PBEsol, relaxed in VASP, given its energies by single points in our DFT code, corrected for its size, and set against HSE06's band edges", "program": "VASP 6.6.1 for the supercells' structures, with our DFT code for their energies, our DFT code for the band edges and the permittivity, and pydefect 0.10.1 for the correction", "known_error": "Twenty-four acceptors' levels were 0.26 eV from measured ones on average, and mostly too deep; formation energies were 0.5 eV off for Schottky and Frenkel pairs, nearly all in halides, and a like calculation of neutral oxygen vacancies was 0.8 eV off. All those tests but the oxygen vacancies' had VASP's energies for the supercells, and not our DFT code's. The cells weren't relaxed again in our DFT code, which would usually change the energies only slightly. A capture's relaxation and emission peak are more sensitive to that."}, "notes": ["Charges from +3 to −1 were calculated, in a supercell of 64 atoms whose images lie 11.6 Å apart. There, at one mean-value k-point, away from Γ, VASP relaxed 18 defect structures with PBEsol, and then, with r²SCAN, the best at each charge that the defect held. A relaxation stops, often at its first step in the second functional, once it is predicted to gain under 4 meV more in the first or 8 meV in the second, and that gain is counted. One that runs out of steps may have up to 50 meV left. The size correction (after Kumagai and Oba) uses a static permittivity of 7.3 to 12.3 by axis.", "The remaining notes are on the crystal's structure and ground state.", "The gap in r²SCAN is typically 20 to 30% too narrow, by our tests."], "caution": "Some of these results are doubtful; see the notes after them.", "structure": {"cell": {"a": 7.606, "b": 4.391, "c": 10.523}, "sites": [["Ba", "4c", 0.1966, 0.25, 0.0919], ["O", "4c", 0.3612, 0.25, 0.4624], ["H", "4c", 0.2645, 0.25, 0.4032], ["Br", "4c", 0.4654, 0.25, 0.8227]], "relaxed_in": "r²SCAN", "starting_structure": "a calculated one from the Materials Project"}, "values": {"host_band_gap_eV": 5.75, "stable_charges": null, "transition_levels": [{"charges": "+2/+1", "above_valence_band_eV": 1.38, "below_conduction_band_eV": 4.37}, {"charges": "+1/0", "above_valence_band_eV": 2.46, "below_conduction_band_eV": 3.29}, {"charges": "0/-1", "above_valence_band_eV": 3.21, "below_conduction_band_eV": 2.54}], "formation_energy_with_fermi_level_at_valence_band_top_eV": {"+3": null, "+2": -0.48, "+1": null, "0": 3.36, "-1": 6.57}, "formation_energy_with_fermi_level_in_mid_gap_eV": 3.36, "growth_for_these_energies": {"favours_the_defect": "most", "chemical_potentials_from_elements_at_0_K_eV": {"N": -1.03, "O": -2.65}, "in_equilibrium_with": ["H₂ gas at 1000 K and 1 bar", "N₂ gas at 1000 K and 1 bar", "solid Ba₂OBr₂ from the Materials Project"]}, "unpaired_electrons": {"+2": 1, "+1": null, "0": 1, "-1": 0}, "capture_of_a_carrier": {"charge_before": -1, "captures": "hole", "zero_phonon_line_eV": 3.21, "relaxation_energy_eV": 1.07, "mean_phonon_energy_meV": 27, "huang_rhys_factor": 39.5, "classical_barrier_to_nonradiative_capture_eV": 1.07, "emission_peak_if_radiative_eV": 2.14, "emission_width_at_300_K_eV": 0.58}}, "ground_state": {"method": "r²SCAN", "program": "our DFT code", "energy_above_hull_meV_per_atom": 0, "magnetic_order": "none"}, "notes_on_the_results": {"notes": ["Aligned by the mean electrostatic potential, HSE06's valence-band top lies 0.63 eV below r²SCAN's, and its conduction-band bottom 0.12 eV above r²SCAN's, whose gap is 5.00 eV with the supercell's settings. Unless it is said below, a deep level stays put while those edges move, so its depth changes by that edge's shift.", "The formation energies and levels are from single points in our DFT code with r²SCAN, at the same k-point, on the structures that VASP relaxed: the perfect cell's and the defect's at charges of +3, +2, +1, 0 and −1. The elements' energies are our DFT code's too, as the chemical potentials are. The structures, the spins, the orbitals that decide which states count and the relaxation that follows a capture are VASP's. So are r²SCAN's own gap and band edges above, and the energy by which the perfect crystal traps a carrier, which therefore compares only roughly with the energies here.", "At a charge of −1, it has 1 H at 1.03 Å, where O had 1 H at 0.96 Å, and lies 0.4 Å off the site. At a charge of 0, with one unpaired electron and 89% of the atoms' spin on one N, it has 1 H at 1.03 Å, where O had 1 H at 0.96 Å, and lies 0.5 Å off the site. At a charge of +1, it has 1 H at 1.03 Å, where O had 1 H at 0.96 Å, and lies 0.7 Å off the site, and 2 H atoms have moved 1.5 to 1.7 Å off their sites. At a charge of +2, with one unpaired electron and 71% of the atoms' spin on one N, it has 1 H at 1.04 Å, where O had 1 H at 0.96 Å, and lies 0.8 Å off the site, and 2 H atoms have moved 1.5 to 1.9 Å off their sites.", "At a charge of +3 it or the atoms near it can rearrange, but the best such structure that was found didn't come out stable: it has 1 H at 1.57 Å, where O had 1 H at 0.96 Å, and lies 3.4 Å off the site, and one H atom has moved 3.8 Å away from the defect's site.", "At a charge of −1 the defect can capture a hole from the valence-band top, which frees 3.21 eV. The atoms then move, by 6.1 amu^½ Å in mass-weighted distance, and give 1.07 eV to phonons, so the emission peaks at 2.14 eV. Of that relaxation, 0.39 eV is the correction for the cell's size, mostly for the ions' polarisation beyond it. The motion and its forces are only those within the cell. By the forces that set off that motion, the phonons' mean energy is 27 meV, and so the Huang–Rhys factor is 39. That makes the band 0.40 eV wide at half its height in the cold, and 0.58 eV at 300 K. The two states' parabolas cross 1.1 eV up, which is the classical barrier to capture without light. Any error in HSE06's gap passes into these energies. Stiff modes rule the phonons' mean energy, so the Huang–Rhys factor is a lower bound. The hole is taken from its band's edge, though by this method it first traps itself in this crystal, by 1.10 eV, which would lower the zero-phonon line by as much. In our tests in GaN, this method's emission peaks were 0.15 to 0.9 eV too low.", "At a charge of +3 at least one starting structure didn't settle, or rearranged the whole cell, and is left out.", "Br₂, H₂, N₂ and O₂ are taken as no richer than at 1000 K and 1 bar, and all else is at 0 K. With the Fermi level near enough to the valence-band top its energy is below zero, so it would form until it had pushed the Fermi level back.", "The size correction reaches 1.5 eV, so the energy at a charge of +3 is less sure. Only the nearest neighbours are listed, so longer bonds may be left out. HSE06 often makes so wide a gap too narrow, by a few tenths of an eV or, in the widest, by over 2 eV, so levels may lie further from one edge or both than is given, and one just inside the true gap may be missed. The edges' error also passes into the formation energies of charged states, and of those with a shallow or localised carrier.", "With two or more holes, this defect may have a lower structure than the search found, since the atoms around it can then bond or move in more ways than were tried. So the values that this is likeliest to change aren't given, and the others are for the structures that were found."]}, "run_times": {"this_property": ["Our DFT code, r²SCAN single point (16 atoms, 36 k-points): 8 s on 4 vCPUs (AMD EPYC).", "Our DFT code, HSE06 single point (16 atoms, 20 k-points): 41 s on 16 vCPUs (AMD EPYC).", "Our DFT code, r²SCAN single point with band energies (16 atoms, 72 k-points, bands at 4 k-points): 14 s on 4 vCPUs (AMD EPYC).", "Our DFT code, r²SCAN DFPT Γ-point phonons, permittivity and Born charges with their ground state (16 atoms, 36 k-points, further k-points of its own for the field's response): 35 s on 16 vCPUs (AMD EPYC).", "pydefect, finite-size charge corrections, 23 runs: 1 to 3 s each on 4 vCPUs, summing to 47 s.", "Our DFT code, r²SCAN single point, 6 runs (64 atoms, 1 k-point): from 41 s to 3.1 min (spin-polarised) on 4 vCPUs (Intel Xeon), summing to 9.5 min.", "Its runs, timed or not, include those on the perfect crystal, and any on an element, but not those behind its hull of competing phases."]}}